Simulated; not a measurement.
{"formula": "Na6VF12", "space_group": "P-1", "property": "Bader charges", "method": {"name": "r²SCAN, with Bader's analysis of the density", "program": "our DFT code", "known_error": "In our tests on over 100 crystals, our DFT code's and VASP's mean charges of an element differed by 0.01 e in the median, and by about 0.3 e at most, in perchlorates, where our DFT code's match a calculation with all the electrons."}, "notes": ["Sites are numbered by element in the order of the structure's list, and are given only where an element's atoms differ by 0.05 e or more.", "A Bader charge is not an oxidation state: in a salt it's usually smaller, and in an alloy it also counts how the atoms share the space.", "Our own script averages the atoms' charges, and gives any maximum of the density on a bond between two like atoms of a non-metal or metalloid to those atoms.", "The remaining notes are on the crystal's structure and ground state.", "Where the moments lie on non-metals, the gap in r²SCAN can be far narrower than a hybrid functional's.", "r²SCAN can choose the wrong magnetic order, or give one to a crystal that really has none."], "caution": "The crystal's structure or ground state is in some doubt; see the notes after the results.", "values": {"mean_charges_e": {"Na": 0.9, "V": 2.63, "F": -0.67}, "charges_of_unlike_sites_e": {"F1": -0.61, "F2": -0.6, "F3": -0.88, "F4": -0.61, "F5": -0.84, "F6": -0.49}, "mean_basin_volumes_Å3": {"Na": 8.5, "V": 5.7, "F": 16.2}}, "structure": {"cell": {"a": 6.2, "b": 6.212, "c": 6.924, "alpha": 74.04, "beta": 83.6, "gamma": 89.83}, "sites": [["Na", "2i", 0.1053, 0.3555, 0.383], ["Na", "2i", 0.3511, 0.6433, 0.8444], ["Na", "2i", 0.4691, 0.7451, 0.351], ["V", "1a", 0, 0, 0], ["F", "2i", 0.0167, 0.2629, 0.0566], ["F", "2i", 0.0543, 0.8669, 0.2514], ["F", "2i", 0.2361, 0.5234, 0.5998], ["F", "2i", 0.284, 0.0183, 0.9146], ["F", "2i", 0.3568, 0.5473, 0.1663], ["F", "2i", 0.4099, 0.1051, 0.4051]], "relaxed_in": "r²SCAN", "starting_structure": "a calculated one from the Alexandria database"}, "ground_state": {"method": "r²SCAN", "program": "our DFT code", "energy_above_hull_meV_per_atom": 56, "magnetic_order": "antiferromagnetic", "kind_of_order_is_decided_in_this_method": false}, "notes_on_the_results": {"notes": ["The remaining notes are on the crystal's structure and ground state.", "The crystal's relaxation began in space group R-3 with 19 atoms in the primitive cell, and didn't keep that symmetry.", "Against the structure on which the magnetic orders were first compared, the lowest one's relaxation strains the crystal by up to 15.1% and shifts atoms by up to 0.85 Å.", "Relaxed from the crystal's structure, a start with parallel spins ends as low or lower, so the magnetic order is in doubt."]}, "run_times": {"this_property": ["Our DFT code, r²SCAN single point with Bader charges (38 atoms, 175 k-points, spin-polarised): 1.8 min on 16 vCPUs (Intel Xeon)."]}}